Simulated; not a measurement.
{"formula": "HoB2", "space_group": "P6/mmm", "property": "surface energy and work function", "of": {"face": "(1 0 -1 0)", "terminations": ["B, with B at 0.95 Å beneath it as cut", "Ho, with B at 0.95 Å beneath it as cut"]}, "method": {"name": "r²SCAN on a slab", "program": "our DFT code", "known_error": "In our r²SCAN tests, work functions were 0.2 eV too low on average and up to 0.7 (37 faces of 16 crystals), and five elements' mean surface energies within 21% of measurement; compounds' are untested."}, "notes": ["The surface stress is rough: in our test on one face of a metal, it went from 0.8 to 1.9 N/m with the mesh and the thickness.", "The cut breaks 47.8 Ho–B (2.69 Å), 15.9 Ho–Ho (3.28 Å) and 8.0 B–B (1.89 Å) bonds per nm², for the two new faces together.", "The slab's two sides differ, so its energy and stress are their means, and any pair of numbers is in the order of the terminations.", "The slab is bare and stoichiometric. A learned potential (PET-OMat) chose its cut and starting positions, from which r²SCAN relaxed it, with its middle held. A reconstruction may have been missed, and no other thickness was tried.", "The remaining notes are on the crystal's structure and ground state.", "Ho is calculated as trivalent, with its 4f electrons held in the core, so their moment and levels are left out. Its PAW file is pslibrary's, regenerated with an added f projector that was set by agreement with VASP."], "values": {"mean_surface_energy_J_per_m2": 2.62, "work_function_eV": [4.92, 2.8], "mean_tensile_surface_stress_averaged_over_directions_N_per_m": 1.6, "outer_atoms_move_out_from_slab_middle_A": [{"B": -0.42}, {"Ho": -0.01}]}, "structure": {"cell": {"a": 3.278, "c": 3.828}, "sites": [["Ho", "1a", 0, 0, 0], ["B", "2d", "1/3", "2/3", 0.5]], "relaxed_in": "r²SCAN", "starting_structure": "a measured one from the Crystallography Open Database", "slab": {"atoms": 15, "thickness_A": 14.2, "surface_cell": {"a": 3.28, "b": 3.83, "gamma": 90.0}}}, "ground_state": {"method": "r²SCAN", "program": "our DFT code", "energy_above_hull_meV_per_atom": 0, "magnetic_order_without_4f_moments": "none"}, "notes_on_the_results": {"notes": ["Another cut of this face gives 2.48 J/m²."]}, "run_times": {"this_property": ["The learned potential PET-OMat, first guess at the structure, which DFT may not use (3 atoms): 9 s on 4 vCPUs (AMD EPYC).", "The learned potential PET-OMat, screening and relaxations of candidate slabs, 3 runs (at most 112 atoms): from 26 s (1 face) to 1.9 min (12 faces) on 16 vCPUs (AMD EPYC), summing to 2.7 min.", "Our DFT code, r²SCAN relaxation in a fixed cell, 4 runs (cell with vacuum, 5 steps): from 18 s (21 atoms, 121 k-points) to 25 s (15 atoms, 110 k-points) on 16 vCPUs (AMD EPYC), summing to 80 s.", "Our DFT code, r²SCAN single point, 5 runs: from 9 s (6 atoms, 2,890 k-points) to 57 s (21 atoms, 289 k-points, cell with vacuum) on 16 vCPUs, summing to 2.4 min.", "Our DFT code, r²SCAN single point, 3 runs: from 27 s (3 atoms, 5,865 k-points) to 59 s (3 atoms, 8,381 k-points) on 4 vCPUs (AMD EPYC), summing to 2.1 min.", "Together these used 1.9 vCPU-hours.", "These runs were for 4 cuts of its faces together."]}}